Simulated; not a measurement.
{"formula": "CsK2IrO2", "space_group": "Pnnm", "property": "effective masses", "method": {"name": "r²SCAN+rVV10 without spin–orbit coupling or phonons, as the bare bands' conductivity masses, averaged over each edge's carriers at 300 K", "program": "The DFT code and BoltzTraP2 26.3.1"}, "notes": ["A carrier's mass is the harmonic mean over directions.", "The distance to the next band is the least at one k-point, among the states within 0.1 eV of the edge.", "Spin–orbit coupling on its heavy atoms can change the masses markedly.", "The moments are held in their order, which a real crystal may have lost at 300 K. Another order, even of nearly the same energy, can halve or double a heavy mass.", "Values are capped at 50 mₑ. A heavier mass is only rough, and the interpolation's noise can make it far too light.", "The remaining notes are on the crystal's structure and ground state.", "Without a U, the gap in r²SCAN+rVV10 of a compound with moments on an open d shell can be several times too narrow.", "With spin–orbit coupling a gap in r²SCAN+rVV10 is usually too narrow, so it needn't be nearer the real one than the gap without.", "The magnetic orders were compared without spin–orbit coupling, which is strong on Ir, and can change which is lowest.", "r²SCAN+rVV10 can choose the wrong magnetic order, or give one to a crystal that really has none."], "caution": "Some of these results are doubtful; see the notes after them.", "structure": {"cell": {"a": 5.933, "b": 10.178, "c": 4.735}, "sites": [["Cs", "2a", 0, 0, 0], ["K", "4g", 0.4227, 0.2303, 0], ["Ir", "2c", 0, 0.5, 0], ["O", "4g", 0.2126, 0.6374, 0]], "relaxed_in": "r²SCAN+rVV10", "starting_structure": "a calculated one from the Alexandria database"}, "values": {"electron_mass_mₑ": 17, "electron_masses_by_direction_mₑ": {"along b": 14, "along a": 18, "along c": 23}, "electron_density_of_states_mass_mₑ": 18, "effective_density_of_conduction_states_at_300_K_per_cm3": 1.9e+21, "distance_to_the_next_conduction_band_of_its_spin_eV": 0.0, "hole_mass_mₑ": 43, "hole_masses_by_direction_mₑ": {"along b": 17, "along a": "over 50", "along c": "over 50"}, "hole_density_of_states_mass_mₑ": 25, "effective_density_of_valence_states_at_300_K_per_cm3": 3.2e+21, "distance_to_the_next_valence_band_of_its_spin_eV": 0.0}, "ground_state": {"method": "r²SCAN+rVV10", "program": "dft", "energy_above_hull_meV_per_atom": 70, "magnetic_order": "antiferromagnetic"}, "notes_on_the_results": {"notes": ["Holes: 16.9 mₑ along b, 94 along a and 3300 along c, with a harmonic mean of 42.8. Their density-of-states mass, with all bands and valleys, is 25.2 mₑ. Two bands of one spin meet at the edge, to within 5 meV.", "HSE06 puts a band edge in another valley, so the masses may differ from these.", "The magnetic cell is twice as large as the crystal's primitive cell. That folds the bands, so the next band can be the same one, brought from another wavevector."], "on_the_method": {"known_error": "We have no test on magnets or on bands as narrow as its electrons' and holes', whose masses depend strongly on the functional, and whose real carriers often hop as small polarons."}}, "run_times": {"this_property": ["r²SCAN+rVV10 single point with band energies, 7 runs (24 atoms, 72 k-points, spin-polarised): from 20 s (bands at 2 k-points) to 11 min (bands at 320 k-points) on 16 vCPUs, summing to 22 min.", "BoltzTraP2, band interpolation and Boltzmann transport (24 atoms, 20 bands, 405 irreducible k-points): 11 s on 4 vCPUs (Intel Xeon).", "Together these used 5.8 vCPU-hours."]}}